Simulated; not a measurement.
{"formula": "KAu(SO4)2", "space_group": "P-1", "property": "relaxed structure and formation energy", "method": {"name": "r²SCAN", "program": "dft", "known_error": "On oxides and halides in our tests, it missed measured formation enthalpies by 0.07 eV per atom and volumes by 1% on average. Its competing phases and elements may have used any of our builds. Put on one zero, their energies agreed within 0.13 meV per atom in nine of ten, but about one magnetic run in fifty ended in another state."}, "notes": ["The values with spin–orbit coupling rest on a further run, with no atom moved. All the others leave it out.", "The hull is built from a list of measured and predicted phases of these elements, in the same method. Most of those were relaxed by a learned potential and then loosely by DFT, which in a few left the potential's cell as it was.", "In our tests the cohesive energies of 22 transition metals missed by 0.4 eV per atom on average, and a compound carries its elements' errors in proportion.", "A label such as O1 counts that element's sites, in the structure's order.", "The formation energy is relative to bcc K, fcc Au, orthorhombic S₈ and O₂ molecules.", "In our tests on compounds of Rh, Ir, Pd, Pt or Au with oxygen or a halogen, the gap in r²SCAN was typically 30 to 50% narrower than HSE06's, which may itself be too wide."], "caution": "Some of these results are doubtful; see the notes after them.", "structure": {"cell": {"a": 4.231, "b": 4.965, "c": 8.906, "alpha": 71.91, "beta": 83.64, "gamma": 72.08}, "sites": [["K", "1a", 0, 0, 0], ["Au", "1b", 0, 0, 0.5], ["S", "2i", 0.4373, 0.3551, 0.2609], ["O", "2i", 0.2108, 0.3268, 0.4084], ["O", "2i", 0.247, 0.9098, 0.697], ["O", "2i", 0.3011, 0.3192, 0.1293], ["O", "2i", 0.5046, 0.6331, 0.2357]], "relaxed_in": "r²SCAN", "before_relaxation": {"source": "a calculated one from the Alexandria database", "space_group": "P-1", "cell": {"a": 4.375, "b": 5.325, "c": 9.049, "alpha": 73.15, "beta": 84.68, "gamma": 69.84}, "sites": [["K", "1a", 0, 0, 0], ["Au", "1b", 0, 0, 0.5], ["S", "2i", 0.4145, 0.3261, 0.2619], ["O", "2i", 0.1873, 0.3112, 0.4032], ["O", "2i", 0.2633, 0.9241, 0.6923], ["O", "2i", 0.2963, 0.2782, 0.1313], ["O", "2i", 0.4615, 0.5918, 0.2358]]}}, "values": {"formation_energy_eV_per_atom": -1.323, "energy_above_hull_meV_per_atom": 0, "cohesive_energy_eV_per_atom": 4.07, "band_gap_eV": 2.2, "gap_is_direct": false, "least_direct_gap_eV": 2.35, "density_g_per_cm3": 4.2, "volume_Å3_per_atom": 14.1, "magnetic_order": "none", "formation_energy_with_spin_orbit_eV_per_atom": -1.33, "band_gap_with_spin_orbit_eV": 2.25, "least_direct_gap_with_spin_orbit_eV": 2.4, "dimensions_of_bonding": 3, "is_polar": false, "nearest_neighbours_Å": {"S–O": 1.44, "Au–O": 2.0, "K–O": 2.86}, "neighbours": {"K": "12 O at 2.86 to 3.33 Å [distorted KO₁₂ cuboctahedron]", "Au": "4 O at 2.00 Å [AuO₄ square, angles 86 to 94°]", "S": "4 O (2 at 1.44, 1 at 1.53 and 1 at 1.54 Å)", "O1": "1 S at 1.53 Å and 1 Au at 2.00 Å (S–O–Au 125°)", "O2": "1 S at 1.54 Å, 1 Au at 2.00 Å (S–O–Au 121°) and 1 K at 2.90 Å", "O3": "1 S at 1.44 Å and 3 K (1 at 2.86, 1 at 3.10 and 1 at 3.17 Å)", "O4": "1 S at 1.44 Å and 2 K at 2.92 and 3.33 Å"}, "shortest_distances_of_other_pairs_Å": {"K–S": 3.43}, "lowest_mixture_of_other_formulas": [{"formula": "AuSO4", "space_group": "Pbca", "share_of_atoms": 0.5, "formation_energy_eV_per_atom": -0.924, "structure_is_from": "the Materials Project"}, {"formula": "K2S2O7", "space_group": "C2/c", "share_of_atoms": 0.458, "formation_energy_eV_per_atom": -1.808, "structure_is_from": "the Materials Project"}, {"formula": "O2", "space_group": "C2/m", "share_of_atoms": 0.042, "formation_energy_eV_per_atom": -0.028, "structure_is_from": "the Materials Project"}], "energy_above_that_mixture_meV_per_atom": -32}, "measured": ["Measured on KAuS2O8 (C2/c): volume 13.87 Å³/atom (diffraction)."], "notes_on_the_results": {"notes": ["DFT reaches this structure both by itself and after a learned potential has taken the relaxation's first steps. No distortion of lower symmetry was looked for, except any that an order of spins or orbitals brings, so the crystal may be unstable against one.", "Through its 4 O, Au shares corners with 4 S. Through its 4 O, S shares corners with 2 Au. That count leaves out K.", "Another structure of this formula, a measured one (COD 7209389) in space group C2/c, lies 3 meV per atom below the crystal, which counts as a tie, and has nearly the same volume.", "No moments survive from a start with parallel spins.", "The band gap is indirect, from the zone-boundary point k = (0.5, 0.5, 0.5) to a point near k = (0.16, 0.15, −0.15). The least direct gap lies at the zone-boundary point k = (0.5, 0.5, 0.5). Here k is in the reciprocal axes of the conventional cell."]}, "run_times": {"relaxation_and_ground_state": ["The learned potential PET-MAD, first guess at the structure, which DFT may not use (12 atoms): 12 s on 4 vCPUs (AMD EPYC).", "r²SCAN single point, 3 runs (12 atoms): from 12 s (40 k-points) to 31 s (72 k-points, spin-polarised) on 4 vCPUs (Intel Xeon), summing to 73 s.", "r²SCAN single point (12 atoms, 240 k-points): 19 s on 16 vCPUs (Intel Xeon).", "r²SCAN relaxation, 3 runs (12 atoms): from 9 s (40 k-points, 2 steps) to 17 s (40 k-points, 9 steps) on 16 vCPUs (Intel Xeon), summing to 40 s.", "r²SCAN single point with band energies (12 atoms, 72 k-points, bands at 200 k-points): 21 s on 16 vCPUs (Intel Xeon).", "r²SCAN single point with band energies, 2 runs (12 atoms, 72 k-points): 22 s (bands at 53 k-points) and 27 s (bands at 30 k-points) on 4 vCPUs (Intel Xeon).", "r²SCAN+SOC single point with band energies (12 atoms, 40 k-points, bands at 14 k-points): 17 s on 16 vCPUs (Intel Xeon).", "Together these used 35 vCPU-minutes."]}}